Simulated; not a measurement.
{"title": "HCOOH breaking the last Si–N back bond of (*N)SiF₃, on β-Si₃N₄(0001) with 6.0 NH₂ and 6.0 NH per nm² (after 2 HF)", "sort": "cleavage of the last back bond", "process": "chemical etching, by neutral molecules or atoms in a vacuum, with no ions, light or solvent", "equation": "(*N)SiF₃ + HCOOH(g) → *NH + SiF₃(OCHO)(g)", "notation": "A star marks an atom that is bound to the rest of the solid, a dot a dangling bond, and (g) one molecule or atom in the gas.", "surface": "β-Si₃N₄(0001) with 6.0 NH₂ and 6.0 NH per nm². On the reacting Si atom, F took the place of NH₂. The surface had already been through (*N)₂(*NH)SiF + HF(g) → (*N)₂SiF₂···*NH₂. Then came (*N)₂SiF₂ + HF(g) → (*N)SiF₃ + *NH. Each earlier step gave the lowest such product that a search found, whatever its barrier.", "molecules": ["HCOOH, formic acid"], "series": [{"series": "A molecule breaks one of a surface atom's bonds (the proton's relay: none; the surface: β-Si₃N₄(0001) with 6.0 NH₂ and 6.0 NH per nm²; the site: 1; the bond: to *N (a back bond); the atom's end groups: F₃; the atom's bonds to the solid: 1; the earlier steps: 2 × HF)", "what_changes": "the etchant", "here": "HCOOH"}, {"series": "A molecule breaks one of a surface atom's bonds (the etchant: HCOOH; the proton's relay: none; the atom's end groups: F₃; the atom's bonds to the solid: 1; the earlier steps: 2 × HF; the kind of bond: one to the solid)", "what_changes": "the surface and its site", "here": "β-Si₃N₄(0001) with 6.0 NH₂ and 6.0 NH per nm²; site 1; (*N)SiF₃; bond to *N (a back bond)"}, {"series": "A molecule breaks one of a surface atom's bonds (the etchant: HCOOH; the proton's relay: none; the surface: β-Si₃N₄(0001) with 6.0 NH₂ and 6.0 NH per nm²; the site: 1; the atom's end groups at first: F; the kind of bond: one to the solid; the earlier steps' gas: HF)", "what_changes": "the number of earlier steps on that atom", "here": "2, (*N)SiF₃, bond to *N (a back bond)"}], "method": {"slab": "The slab was cut from the bulk crystal, with five atomic planes. Its lowest layers are held at the bulk's places, and their cut bonds are capped with H. Its top was annealed with the learned potential PET-MAD-S 1.6, and r²SCAN+rVV10 then chose among several forms. For this record DFT relaxed all but the 60 held atoms of the slab's 161 (Si₄₅N₆₈H₄₅F₃), in a periodic cell of 13.16 by 13.16 Å at 120° (1.50 nm²) that is 25 Å high.", "dft": "Plane-wave PAW DFT, with a cutoff of 570 eV (around which the plane waves fade out), the Γ point alone, Gaussian smearing of 0.01 eV and a dipole correction. Each gas is one molecule in a box, at the same cutoff. Structures were converged on r²SCAN+rVV10's own forces, to 0.03 eV/Å unless a doubt says otherwise, by our optimiser, in which a learned potential only chooses the next point. Each energy is then a single point with a search for lower electronic states, magnetic ones included. The values in HSE06-D3(BJ), rev-vdW-DF2, RPBE and ωB97M-V are such single points on r²SCAN+rVV10's structures, and not those methods' own minima or saddles. RPBE has no dispersion term, so can put a state that dispersion binds, as it does a large adsorbed molecule, far too high.", "search": "Paths were searched with the potential PET-MAD (PET-MAD-S 1.6, learned from r²SCAN without spin), with D3(BJ) added. From 1 choice of reacting atoms it relaxed 185 poses with the bonds half made, tried to climb from 14 of them to saddles, and drove the bonds from 16 other starts, and found 15 paths, repeats included. 5 of the lowest paths were then tried in DFT. The record gives one that runs downhill from the gas if there is one, and otherwise the lowest, preferring those without side reactions. Each saddle has a negative curvature in DFT, and was followed down on both sides. A lower path, or another reaction altogether, may exist. Any barrier between the gas and the path's start wasn't searched for in DFT. Beside those counts, a second search from 28 new starts, with another learned potential, offered DFT two further paths. The path that is given came from it. The lowest product was also sought by a second search, from new starts. DFT also relaxed another form of the surface before the step, which another step's search on this surface had reached.", "clusters": "A value “on a cluster” is the slab's in ωB97M-V, plus the named method's less ωB97M-V's on CH9F3N2O2Si3, which is cut from each structure around the reacting atoms, with H on its 5 cut bonds. A gas is its own cluster. Those runs are the DFT code's, all-electron and scalar-relativistic, with the functionals in x2c-TZVPPall with added diffuse functions, and with no counterpoise correction. CCSD(T) is on restricted Hartree–Fock orbitals, with a frozen core and frozen natural orbitals, in x2c-TZVPPall, and MP2 adds the step to x2c-QZVPPall with diffuse functions, without extrapolating. Whatever the cluster leaves out, such as most of a molecule's binding by dispersion, stays the hybrid's. As a test of the cut, the change from r²SCAN+rVV10 to ωB97M-V in the barrier differs by 0.05 eV between cluster and slab, or 6% of that value. The lower form of the surface has a cluster of its own, around its reacting atoms and any other changed bonds, which is cut from the surface before the step too. No test of that cut is given.", "zero_point_terms": "They are harmonic, from the vibrations of 13 atoms at and around the reacting bonds, with all the others held.", "warnings": "The optimiser's points go through the program's interface for dynamics, which can warn of a trajectory's energy whenever the search jumps to an unrelated structure. A real change of electronic state at a given structure shows against its single point, and is then listed as a doubt."}, "known_errors": ["Where 17 saddles from the same search were set against experiments, mostly for small molecules on silicon and metals, r²SCAN+rVV10's energy from the gas was off by 0.38 eV on average (70% of their mean size), and too low in 16. Against seven measured activation energies of eliminations from silanes, halodisilanes and germanes in the gas, r²SCAN+rVV10 with zero-point terms was off by 0.18 eV on average (8%), and missed our mark on the changes between like reactions (0.28 eV off, or about 100% of their mean size). On those molecules ωB97M-V (7%) and CCSD(T) (5%) met our marks. The highest step of one atom's removal didn't predict the measured activation energies of eight whole etches of Si and SiO₂, and missed our mark. Three of those, all by halogens or their atoms, had a stage for which no path to a stable product was found, and the other five were off by 0.8 eV on average (about 80%).", "In a random 44 steps with a whole barrier, a harder search from another seed moved that by a mean 0.04 eV (3%), and lowered no highest saddle by over 0.05 eV, but in two it found only a barrier 0.3 or 0.5 eV (5 or 48%) higher. Of eight with a partial or stray path, it lowered one by 1.05 eV (75% of those barriers' mean). Of 11 with no barrier, it gave a saddle in one. ", "Energies are electronic ones, extrapolated to no smearing, with no zero-point, thermal or entropy terms and no spin–orbit coupling. They hold for this slab and coverage, and the slab's size wasn't varied for this case.", "A surface that earlier steps prepared may not be in its lowest form. "], "doubts": ["The crystal's own narrow channels run straight through the slab, to its held back."], "reacting_bonds": {"mechanism_searched": "The reacting Si atom gains OCHO, and the N atom from which it parts gains H.", "site_and_mechanism": "directly", "bonds_to_form": ["Si85–O164", "N94–H165"], "bonds_to_break": ["O162–H165", "Si85–N94"]}, "outcome": "Three saddles were found on the path. The step's largest rise is from intermediate 3 to the products apart.", "values": [{"quantity": "barrier", "definition": "The energy of saddle 2 less that of the adsorbed complex. It's the path's largest rise from a minimum to a later saddle. The path itself starts 0.36 eV above the latter, and no barrier between those two was calculated.", "eV": {"r²SCAN+rVV10": 0.84, "CCSD(T) on a cluster": 0.95, "HSE06-D3(BJ)": 0.86, "rev-vdW-DF2": 0.79, "RPBE": 1.04, "ωB97M-V": 0.86}, "agreement": "The slab's 4 methods with dispersion span 0.07 eV, or 8% of r²SCAN+rVV10's value.", "zero_point_term_to_add_eV": {"r²SCAN+rVV10": 0.02}}, {"quantity": "saddle's energy from the gas", "definition": "The energy of saddle 2 less that of the reactants apart. It's negative where the saddle lies below the gas's level.", "eV": {"r²SCAN+rVV10": 0.08, "CCSD(T) on a cluster": 0.28, "HSE06-D3(BJ)": 0.16, "rev-vdW-DF2": 0.13, "RPBE": 0.87, "ωB97M-V": 0.2}, "agreement": "The slab's 4 methods with dispersion agree on the sign, and span 0.12 eV. RPBE, without dispersion, has the same sign as r²SCAN+rVV10.", "zero_point_term_to_add_eV": {"r²SCAN+rVV10": 0.03}}, {"quantity": "reverse barrier", "definition": "The energy of saddle 2 less that of intermediate 3. It's the largest such rise on the way back from the path's end. Each method takes its own largest such value, among the sound states that it calculated, so in RPBE it's from the path's end to saddle 2.", "eV": {"r²SCAN+rVV10": 1.15, "CCSD(T) on a cluster": 1.22, "HSE06-D3(BJ)": 1.14, "rev-vdW-DF2": 1.08, "RPBE": 1.22, "ωB97M-V": 1.19}, "agreement": "The slab's 4 methods with dispersion span 0.11 eV, or 10% of r²SCAN+rVV10's value.", "zero_point_term_to_add_eV": {"r²SCAN+rVV10": -0.02}}, {"quantity": "largest rise", "definition": "Each method's own largest rise from one state to a later one, between the reactants and the products, among the states that it calculated. In r²SCAN+rVV10 it's from intermediate 3 to the products apart.", "eV": {"r²SCAN+rVV10": 1.01, "CCSD(T) on a cluster": 0.95, "HSE06-D3(BJ)": 0.97, "rev-vdW-DF2": 0.83, "RPBE": 1.04, "ωB97M-V": 0.98}, "agreement": "The slab's 4 methods with dispersion span 0.18 eV, or 18% of r²SCAN+rVV10's value.", "zero_point_term_to_add_eV": {"r²SCAN+rVV10": -0.04}}, {"quantity": "adsorption energy", "definition": "The energy of the adsorbed complex less that of the reactants apart. It's negative where the gas binds, before it reacts. Only places near the reacting sites were searched.", "eV": {"r²SCAN+rVV10": -0.76, "CCSD(T) on a cluster": -0.67, "HSE06-D3(BJ)": -0.7, "rev-vdW-DF2": -0.66, "RPBE": -0.17, "ωB97M-V": -0.66}, "agreement": "The slab's 4 methods with dispersion agree on the sign, and span 0.10 eV, or 13% of r²SCAN+rVV10's value. RPBE, without dispersion, has the same sign as r²SCAN+rVV10.", "zero_point_term_to_add_eV": {"r²SCAN+rVV10": 0.01}}, {"quantity": "reaction energy"}, {"quantity": "reaction energy before anything leaves"}, {"quantity": "desorption energy of what leaves", "definition": "The energy of the products apart less that of the path's end. It includes the surface's relaxation afterwards, and no barrier to it was searched for.", "eV": {"r²SCAN+rVV10": 0.64, "CCSD(T) on a cluster": 0.65, "HSE06-D3(BJ)": 0.64, "rev-vdW-DF2": 0.53, "RPBE": -0.15, "ωB97M-V": 0.66}, "agreement": "The slab's 4 methods with dispersion agree on the sign, and span 0.13 eV, or 20% of r²SCAN+rVV10's value. RPBE, without dispersion, has the opposite sign to r²SCAN+rVV10.", "zero_point_term_to_add_eV": {"r²SCAN+rVV10": -0.02}}, {"quantity": "reaction energy, from a lower form of the surface"}], "rate_constants": {"about": "log₁₀ of rates in s⁻¹ over one saddle at one site, by harmonic transition-state theory. Each takes its method's energies, and r²SCAN+rVV10's quantum vibrations of the atoms that the zero-point terms cover, with those under 50 cm⁻¹ raised to that. The spread is that of the methods with dispersion. It isn't the whole error, since tunnelling, other paths, anharmonic motion and the other atoms' entropy are left out. None is given where a barrier is too low for the theory, or from a molecule that the method binds by under 3kT. They haven't been checked against measurements, and aren't rates of growth or etching.", "tables": [{"of": "From the gas over saddle 2. It's for a free site and an ideal gas at 1 Torr, and holds while adsorbed molecules mostly desorb again. None is given where they would mostly fill the site.", "rates": [{"celsius": 25, "log10_per_second": {"r²SCAN+rVV10": null, "CCSD(T) on a cluster": -5.6, "HSE06-D3(BJ)": null, "rev-vdW-DF2": -3.1, "RPBE": -15.6, "ωB97M-V": -4.2}}, {"celsius": 250, "log10_per_second": {"r²SCAN+rVV10": -1.4, "CCSD(T) on a cluster": -3.3, "HSE06-D3(BJ)": -2.2, "rev-vdW-DF2": -1.9, "RPBE": -9.0, "ωB97M-V": -2.6}, "spread_in_decades": 1.9}, {"celsius": 600, "log10_per_second": {"r²SCAN+rVV10": -0.8, "CCSD(T) on a cluster": -2.0, "HSE06-D3(BJ)": -1.3, "rev-vdW-DF2": -1.2, "RPBE": -5.4, "ωB97M-V": -1.5}, "spread_in_decades": 1.2}]}, {"of": "From the adsorbed complex over saddle 2. The molecule can desorb instead, so this doesn't rank gases by how readily they react. Another stretch of the step rises by more than this barrier, so the whole step can be slower.", "rates": [{"celsius": 25, "log10_per_second": {"r²SCAN+rVV10": -3.3, "CCSD(T) on a cluster": -5.2, "HSE06-D3(BJ)": -3.8, "rev-vdW-DF2": -2.6, "RPBE": -6.8, "ωB97M-V": -3.7}, "spread_in_decades": 2.6}, {"celsius": 250, "log10_per_second": {"r²SCAN+rVV10": 2.8, "CCSD(T) on a cluster": 1.7, "HSE06-D3(BJ)": 2.5, "rev-vdW-DF2": 3.2, "RPBE": 0.8, "ωB97M-V": 2.6}, "spread_in_decades": 1.5}, {"celsius": 600, "log10_per_second": {"r²SCAN+rVV10": 6.0, "CCSD(T) on a cluster": 5.4, "HSE06-D3(BJ)": 5.9, "rev-vdW-DF2": 6.3, "RPBE": null, "ωB97M-V": 5.9}, "spread_in_decades": 0.9}]}, {"of": "Backwards from intermediate 3 over saddle 2. The molecule can desorb instead, so this doesn't rank gases by how readily they react.", "rates": [{"celsius": 25, "log10_per_second": {"r²SCAN+rVV10": -7.1, "CCSD(T) on a cluster": -8.3, "HSE06-D3(BJ)": -6.9, "rev-vdW-DF2": -5.9, "RPBE": null, "ωB97M-V": -7.9}, "spread_in_decades": 2.4}, {"celsius": 250, "log10_per_second": {"r²SCAN+rVV10": 1.1, "CCSD(T) on a cluster": 0.4, "HSE06-D3(BJ)": 1.2, "rev-vdW-DF2": 1.8, "RPBE": null, "ωB97M-V": 0.7}, "spread_in_decades": 1.4}, {"celsius": 600, "log10_per_second": {"r²SCAN+rVV10": 5.4, "CCSD(T) on a cluster": 5.0, "HSE06-D3(BJ)": 5.5, "rev-vdW-DF2": 5.9, "RPBE": null, "ωB97M-V": 5.2}, "spread_in_decades": 0.9}]}]}, "notes": ["Where two minima follow each other on the path, the saddle between them wasn't located. They can differ in conformation or in bonding.", "A separate search over sites and conformers found no product of this equation alone that lies more than 0.05 eV below this path's."], "states": {"about": "All of these are r²SCAN+rVV10's, unless a key names another method. An atom's number is its place in the cell, and a bonded neighbour is any atom within about 1.3 times the sum of the covalent radii, which at a saddle can be a mere contact. Energies count from the surface before the step, with any arriving gas far away. An imaginary wavenumber is from DFT's curvature along a direction that the optimiser's model gave, so its size is a lower limit. Stiff vibrations are the harmonic ones above 1300 cm⁻¹, of the atoms around the reacting bonds alone. A slab's gap and edges are those of the whole thin slab at its k-points, surface states and underside included, so they aren't the material's own. Where a molecule has no bound empty level, its LUMO is a state of its box. The dipole is the whole cell's, and is positive where its positive end is on top.", "in_order": [{"state": "the surface before the step", "is": "a minimum", "lengths_Å": {"Si85–N94": 1.68}, "bonded_neighbours_Å": {"Si85": "F157 1.58, F158 1.59, F160 1.59, N94 1.68", "N94": "Si85 1.68, Si91 1.77, Si88 1.78"}, "bader_charges_e": {"Si85": 3.33, "N94": -2.39}, "gap_eV": {"r²SCAN+rVV10": 3.99, "HSE06-D3(BJ)": 4.52}, "band_edges_from_the_vacuum_eV": {"r²SCAN+rVV10": {"highest_filled": -4.72, "lowest_empty": -0.73}, "HSE06-D3(BJ)": {"highest_filled": -5.32, "lowest_empty": -0.81}}, "dipole_e_Å": 0.38}, {"state": "the arriving gas", "is": "a molecule of CH₂O₂", "lengths_Å": {"O162–H165": 0.97}, "stiff_vibrations_per_cm": [1304, 1403, 1809, 3030, 3708], "bonded_neighbours_Å": {"O162": "H165 0.97, C163 1.34", "O164": "C163 1.20", "H165": "O162 0.97"}, "bader_charges_e": {"O162": -1.15, "O164": -1.21, "H165": 0.59}, "homo_lumo_gap_eV": {"r²SCAN+rVV10": 6.06, "HSE06-D3(BJ)": 7.47}}, {"state": "the adsorbed complex", "is": "a minimum off the path, the lowest that was found with the gas whole, which may lie at another site", "energy_eV": -0.76, "lengths_Å": {"O162–H165": 1.05, "H165–N148": 1.57, "O162–N148": 2.62}, "stiff_vibrations_per_cm": [1396, 1509, 1716, 2283, 2970], "bonded_neighbours_Å": {"N148": "H154 1.01, H151 1.02, Si91 1.75", "O162": "H165 1.05, C163 1.31", "H165": "O162 1.05"}, "bader_charges_e": {"N148": -1.56, "O162": -1.23, "H165": 0.62, "sum over the atoms from the gas": -0.11}, "gap_eV": {"r²SCAN+rVV10": 4.17, "HSE06-D3(BJ)": 4.73}, "dipole_e_Å": 0.11}, {"state": "the path's start", "is": "a minimum", "energy_eV": -0.39, "lengths_Å": {"Si85–O164": 4.21, "N94–H165": 4.34, "O162–H165": 0.98, "Si85–N94": 1.68}}, {"state": "saddle 1", "is": "a saddle", "energy_eV": -0.31, "lengths_Å": {"Si85–O164": 4.21, "N94–H165": 4.08, "O162–H165": 0.98, "Si85–N94": 1.71}, "angles_deg": {"N94–Si85–O164": 113, "O162–H165–N94": 171, "Si85–N94–H165": 41}, "imaginary_wavenumber_per_cm": 78, "stiff_vibrations_per_cm": [1346, 1415, 1769, 3008, 3492], "bonded_neighbours_Å": {"Si85": "F160 1.59, F158 1.60, F157 1.63, N94 1.71, N139 2.33", "N94": "Si85 1.71, Si88 1.76, Si91 1.77", "O162": "H165 0.98, C163 1.32", "O164": "C163 1.21", "H165": "O162 0.98"}, "bader_charges_e": {"Si85": 3.31, "N94": -2.39, "O162": -1.2, "O164": -1.24, "H165": 0.65}, "gap_eV": {"r²SCAN+rVV10": 3.63, "HSE06-D3(BJ)": 4.59}, "dipole_e_Å": 0.28, "other_bonds_since_the_reactants": "Si85–N139 formed"}, {"state": "intermediate 1", "is": "a minimum", "energy_eV": -0.32, "lengths_Å": {"Si85–O164": 4.22, "N94–H165": 3.95, "O162–H165": 0.98, "Si85–N94": 1.74}, "other_bonds_since_the_reactants": "Si85–N139 formed"}, {"state": "intermediate 2", "is": "a minimum", "energy_eV": -0.1, "lengths_Å": {"Si85–O164": 3.75, "N94–H165": 2.06, "O162–H165": 0.99, "Si85–N94": 1.79}, "other_bonds_since_the_reactants": "Si85–N139 formed"}, {"state": "saddle 2", "is": "a saddle", "energy_eV": 0.08, "lengths_Å": {"Si85–O164": 2.74, "N94–H165": 1.77, "O162–H165": 1.02, "Si85–N94": 1.89}, "angles_deg": {"N94–Si85–O164": 83, "O162–H165–N94": 171, "Si85–N94–H165": 91}, "imaginary_wavenumber_per_cm": 45, "stiff_vibrations_per_cm": [1391, 1472, 1717, 2665, 3032], "bonded_neighbours_Å": {"Si85": "F160 1.61, F158 1.62, F157 1.63, N94 1.89, N139 1.91", "N94": "Si88 1.74, Si91 1.79, Si85 1.89", "O162": "H165 1.02, C163 1.31", "O164": "C163 1.22", "H165": "O162 1.02"}, "bader_charges_e": {"Si85": 3.31, "N94": -2.32, "O162": -1.22, "O164": -1.25, "H165": 0.62}, "gap_eV": {"r²SCAN+rVV10": 3.77, "HSE06-D3(BJ)": 4.76}, "dipole_e_Å": -0.05, "other_bonds_since_the_reactants": "Si85–N139 formed"}, {"state": "intermediate 3", "is": "a minimum", "energy_eV": -1.07, "lengths_Å": {"Si85–O164": 1.78, "N94–H165": 1.02, "O162–H165": 2.04, "Si85–N94": 2.87}, "stiff_vibrations_per_cm": [1412, 1709, 2973, 3449], "bonded_neighbours_Å": {"Si85": "F158 1.59, F157 1.62, F160 1.64, O164 1.78, N139 1.88", "N94": "H165 1.02, Si88 1.70, Si91 1.73", "O162": "C163 1.21", "O164": "C163 1.31, Si85 1.78", "H165": "N94 1.02"}, "bader_charges_e": {"Si85": 3.35, "N94": -2.03, "O162": -1.24, "O164": -1.4, "H165": 0.44}, "gap_eV": {"r²SCAN+rVV10": 3.82, "HSE06-D3(BJ)": 4.74}, "dipole_e_Å": -0.02, "other_bonds_since_the_reactants": "Si85–N139 formed"}, {"state": "intermediate 4", "is": "a minimum", "energy_eV": -0.97, "lengths_Å": {"Si85–O164": 1.72, "N94–H165": 1.01, "O162–H165": 2.18, "Si85–N94": 3.33}, "other_bonds_since_the_reactants": "Si85–N139 formed"}, {"state": "saddle 3", "is": "a saddle", "energy_eV": -0.68, "lengths_Å": {"Si85–O164": 1.65, "N94–H165": 1.01, "O162–H165": 2.91, "Si85–N94": 3.83}, "angles_deg": {"N94–Si85–O164": 56, "O162–H165–N94": 111, "Si85–N94–H165": 94}, "imaginary_wavenumber_per_cm": 43, "stiff_vibrations_per_cm": [1425, 1771, 2998, 3485], "bonded_neighbours_Å": {"Si85": "F158 1.57, F160 1.57, F157 1.58, O164 1.65", "N94": "H165 1.01, Si88 1.71, Si91 1.71", "O162": "C163 1.20", "O164": "C163 1.35, Si85 1.65", "H165": "N94 1.01"}, "bader_charges_e": {"Si85": 3.37, "N94": -2.03, "O162": -1.21, "O164": -1.42, "H165": 0.41}, "gap_eV": {"r²SCAN+rVV10": 3.16, "HSE06-D3(BJ)": 4.27}, "dipole_e_Å": 0.16}, {"state": "the path's end", "is": "a minimum", "energy_eV": -0.71, "lengths_Å": {"Si85–O164": 1.64, "N94–H165": 1.01, "O162–H165": 3.08, "Si85–N94": 4.01}, "stiff_vibrations_per_cm": [1437, 1764, 2982, 3492], "bonded_neighbours_Å": {"Si85": "F158 1.56, F160 1.56, F157 1.57, O164 1.64", "N94": "H165 1.01, Si91 1.71, Si88 1.71", "O162": "C163 1.20", "O164": "C163 1.36, Si85 1.64", "H165": "N94 1.01"}, "bader_charges_e": {"Si85": 3.38, "N94": -2.02, "O162": -1.21, "O164": -1.42, "H165": 0.4}, "gap_eV": {"r²SCAN+rVV10": 2.87, "HSE06-D3(BJ)": 4.0}, "dipole_e_Å": 0.36}, {"state": "the surface after the step", "is": "a minimum", "lengths_Å": {"N94–H165": 1.01}, "stiff_vibrations_per_cm": [3622], "bonded_neighbours_Å": {"N94": "H165 1.01, Si91 1.71, Si88 1.72", "H165": "N94 1.01"}, "bader_charges_e": {"N94": -1.99, "H165": 0.37}, "gap_eV": {"r²SCAN+rVV10": 3.75, "HSE06-D3(BJ)": 4.24}, "band_edges_from_the_vacuum_eV": {"r²SCAN+rVV10": {"highest_filled": -4.28, "lowest_empty": -0.53}, "HSE06-D3(BJ)": {"highest_filled": -4.87, "lowest_empty": -0.63}}, "dipole_e_Å": 0.74}, {"state": "the leaving gas", "is": "a molecule of SiCHO₂F₃", "lengths_Å": {"Si85–O164": 1.64}, "stiff_vibrations_per_cm": [1390, 1799, 3056], "bonded_neighbours_Å": {"Si85": "F160 1.56, F158 1.56, F157 1.56, O164 1.64", "O162": "C163 1.19", "O164": "C163 1.36, Si85 1.64"}, "bader_charges_e": {"Si85": 3.38, "O162": -1.19, "O164": -1.41}, "homo_lumo_gap_eV": {"r²SCAN+rVV10": 5.93, "HSE06-D3(BJ)": 7.37}}]}, "structures": {"about": "Positions in Å of the reacting groups and the atoms that hold them, with the vacuum along +z. The minima and saddles are r²SCAN+rVV10's. The slab is periodic in its plane, so two bonded atoms may be printed a cell apart.", "the path's start": "Si85 2.18 3.32 15.14; Si88 4.00 4.05 13.08; Si91 1.15 5.22 13.09; N94 2.30 3.96 13.59; N139 4.70 4.66 14.53; F157 0.83 2.52 15.49; F158 3.24 2.19 15.46; F160 2.27 4.38 16.31; O162 0.71 0.07 16.83; C163 1.70 -0.82 16.77; O164 2.65 -0.76 16.04; H165 0.88 0.80 16.21; H166 1.52 -1.62 17.50", "saddle 1": "Si85 2.52 3.58 15.21; Si88 3.97 4.05 13.01; Si91 1.13 5.21 13.09; N94 2.30 3.97 13.56; N139 4.52 4.61 14.58; F157 1.15 2.80 15.62; F158 3.50 2.39 15.63; F160 2.45 4.73 16.30; O162 0.86 0.38 16.81; C163 1.76 -0.59 16.66; O164 2.71 -0.57 15.91; H165 1.09 1.15 16.26; H166 1.52 -1.43 17.32", "saddle 2": "Si85 3.13 4.61 15.53; Si88 3.95 3.99 13.02; Si91 1.15 5.22 13.17; N94 2.43 4.15 13.83; N139 4.76 4.58 14.52; F157 1.78 4.11 16.30; F158 4.03 4.33 16.85; F160 2.97 6.21 15.60; O162 1.58 1.73 14.92; C163 2.61 1.34 15.61; O164 3.68 1.93 15.66; H165 1.80 2.62 14.46; H166 2.43 0.40 16.15", "saddle 3": "Si85 3.66 3.36 16.80; Si88 3.90 4.02 13.05; Si91 1.11 5.24 13.07; N94 2.22 3.96 13.30; N139 4.54 4.64 14.54; F157 3.19 2.78 18.19; F158 5.21 3.50 16.98; F160 2.86 4.71 16.69; O162 1.09 2.15 15.96; C163 2.08 1.70 15.47; O164 3.33 2.17 15.71; H165 1.71 3.08 13.28; H166 2.12 0.87 14.76", "the path's end": "Si85 3.33 2.72 17.00; Si88 3.91 4.03 13.07; Si91 1.12 5.23 13.08; N94 2.22 3.96 13.34; N139 4.55 4.68 14.53; F157 2.80 2.06 18.31; F158 4.88 2.87 17.13; F160 2.65 4.12 16.86; O162 0.82 1.75 15.92; C163 1.80 1.35 15.37; O164 3.06 1.72 15.73; H165 1.73 3.08 13.30; H166 1.83 0.64 14.52"}, "run_times": ["r²SCAN+rVV10 relaxation, with the learned potential PET-MAD choosing the steps, 20 runs (157 to 166 atoms): 32 to 210 s each on 16 vCPUs (AMD EPYC, Intel Xeon).", "r²SCAN+rVV10 single point, with a search for lower electronic states, 29 runs (157 to 166 atoms): 46 to 208 s each on 16 vCPUs (AMD EPYC, Intel Xeon).", "search for the lowest product with the learned potential PET-MAD and D3(BJ), 4 runs (159 to 166 atoms): 512 to 809 s each on 16 vCPUs (AMD EPYC).", "r²SCAN+rVV10 relaxation of a molecule in the DFT code, with the learned potential PET-MAD choosing the steps, 4 runs (2 to 8 atoms): 11 to 72 s each on 8 vCPUs (AMD EPYC, Intel Xeon).", "r²SCAN+rVV10 single point of a molecule in the DFT code, with a search for lower electronic states, 4 runs (2 to 8 atoms): 17 to 73 s each on 8 vCPUs (AMD EPYC, Intel Xeon).", "relaxations with the learned potential PET-MAD and D3(BJ) (161 atoms): 1,109 s on 8 vCPUs (AMD EPYC).", "search for the step's paths with the learned potential PET-MAD and D3(BJ) (166 atoms): 8,108 s on 16 vCPUs (Intel Xeon).", "starts for a second search with the learned potential PET-MAD and D3(BJ) (166 atoms): 535 s on 8 vCPUs (AMD EPYC).", "searches for saddles and their ends with a learned potential, and not DFT (166 atoms): 214 s on one shared H100.", "single points on a second search's paths with the learned potential PET-MAD and D3(BJ) (166 atoms): 589 s on 4 vCPUs (AMD EPYC).", "r²SCAN+rVV10 search for saddles and their ends in the DFT code, with the learned potential PET-MAD choosing the steps, 2 runs (166 atoms): 858 to 1,581 s each on 16 vCPUs (AMD EPYC, Intel Xeon).", "first guesses at the step's saddles with the learned potential PET-MAD and D3(BJ) (166 atoms): 676 s on 16 vCPUs (AMD EPYC).", "relaxations with a learned potential, and not DFT (158 atoms): 23 s on one shared H100.", "checks of the proposed structures with the learned potential PET-MAD and D3(BJ) (166 atoms): 122 s on 8 vCPUs (AMD EPYC).", "rev-vdW-DF2 single point of a molecule in the DFT code, with a search for lower electronic states, 2 runs (5 to 8 atoms): 47 to 76 s each on 8 vCPUs (Intel Xeon).", "RPBE single point of a molecule in the DFT code, with a search for lower electronic states, 2 runs (5 to 8 atoms): 30 to 61 s each on 8 vCPUs (Intel Xeon).", "HSE06-D3(BJ) single point of a molecule in the DFT code, with a search for lower electronic states, 2 runs (5 to 8 atoms): 24 to 90 s each on 8 vCPUs (Intel Xeon).", "ωB97M-V single point of a molecule in the DFT code, with a search for lower electronic states, 2 runs (5 to 8 atoms): 79 to 239 s each on 8 vCPUs (Intel Xeon).", "rev-vdW-DF2 single point, with a search for lower electronic states, 2 runs (161 atoms): 40 to 82 s each on 16 vCPUs (AMD EPYC, Intel Xeon).", "RPBE single point, with a search for lower electronic states, 2 runs (161 atoms): 26 to 55 s each on 16 vCPUs (AMD EPYC).", "HSE06-D3(BJ) single point, with a search for lower electronic states (161 atoms): 222 s on 16 vCPUs (AMD EPYC).", "ωB97M-V single point, with a search for lower electronic states (161 atoms): 543 s on 16 vCPUs (AMD EPYC).", "rev-vdW-DF2 single points on 7 structures in the DFT code, with a search for lower electronic states (166 atoms): 843 s on 16 vCPUs (Intel Xeon).", "RPBE single points on 7 structures in the DFT code, with a search for lower electronic states (166 atoms): 234 s on 16 vCPUs (AMD EPYC).", "HSE06-D3(BJ) single points on 7 structures in the DFT code, with a search for lower electronic states (166 atoms): 1,284 s on 16 vCPUs (AMD EPYC 9R45).", "ωB97M-V single points on 7 structures in the DFT code, with a search for lower electronic states (166 atoms): 4,546 s on 16 vCPUs (AMD EPYC).", "r²SCAN+rVV10 force constants by finite differences in the DFT code, 8 runs (158 to 166 atoms): 515 to 1,476 s each on 16 vCPUs (AMD EPYC 9755, Intel Xeon 6975P-C).", "r²SCAN+rVV10 force constants by finite differences in the DFT code, 2 runs (5 to 8 atoms): 157 to 226 s each on 8 vCPUs (AMD EPYC, Intel Xeon).", "HSE06-D3(BJ) single point, with a search for lower electronic states (161 atoms): 16 s on one H100.", "ωB97M-V single point, with a search for lower electronic states (161 atoms): 28 s on one H100.", "single points of a molecule or a capped cluster in HSE06-D3(BJ), ωB97M-V, r²SCAN+rVV10, in a triple-zeta basis, in the DFT code, 12 runs (5 to 20 atoms): 9 to 68 s each on 8 vCPUs (AMD EPYC, Intel Xeon).", "CCSD(T) of a molecule or a capped cluster in a triple-zeta basis, with MP2 in a quadruple-zeta one, in the DFT code, 4 runs (8 to 15 atoms): 29 to 114 s each on 16 vCPUs (AMD EPYC, AMD EPYC 9755, Intel Xeon).", "CCSD(T) of a molecule or a capped cluster in a triple-zeta basis, with MP2 in a quadruple-zeta one, in the DFT code, 2 runs (5 to 12 atoms): 16 to 36 s each on 8 vCPUs (AMD EPYC, Intel Xeon).", "CCSD(T) of a molecule or a capped cluster in a triple-zeta basis, with MP2 in a quadruple-zeta one, in the DFT code, 6 runs (20 atoms): 54 to 142 s each on 32 vCPUs (AMD EPYC, AMD EPYC 9755)."]}